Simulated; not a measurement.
{"formula": "BaCrWO6", "space_group": "C2", "property": "relaxed structure and formation energy", "method": {"name": "r²SCAN+U (U = 1 eV on Cr and 3 eV on W)", "program": "dft", "known_error": "On oxides and halides with a U in our tests, it missed measured formation enthalpies by 0.03 eV per atom and volumes by 1% on average. Its competing phases and elements may have used one too. Put on one zero, their energies agreed within 0.13 meV per atom in nine of ten, but about one magnetic run in fifty ended in another state."}, "notes": ["A learned potential took the relaxation's first steps, and DFT finished it. No distortion of lower symmetry was looked for, except any that an order of spins or orbitals brings, so the crystal may be unstable against one.", "The values with spin–orbit coupling rest on a further run, with no atom moved and the spins started along c. All the others leave it out.", "The hull is built from a list of measured and predicted phases of these elements, in the same method. Most of those were relaxed by a learned potential and then loosely by DFT, which in a few left the potential's cell as it was.", "The energies of the metals with a U, and of O₂, F₂ and Cl₂, each have a shift that is fitted to measured formation enthalpies.", "A label such as O1 counts that element's sites, in the structure's order.", "The formation energy is relative to bcc Ba, Cr's fitted energy, W's fitted energy and O₂'s fitted energy.", "Our list of phases has no other structure of this formula, so none was compared.", "The formation energy isn't corrected for spin–orbit coupling.", "In our tests on oxides, the gap in r²SCAN with a U missed measured ones by 0.5 eV on average, and was about as often too wide as too narrow.", "r²SCAN+U can choose the wrong magnetic order, or give one to a crystal that really has none."], "caution": "Some of these results are doubtful; see the notes after them.", "values": {"formation_energy_eV_per_atom": -2.492, "energy_above_hull_meV_per_atom": 87, "band_gap_eV": 1.12, "gap_is_direct": true, "least_direct_gap_eV": 1.12, "density_g_per_cm3": 5.95, "volume_Å3_per_atom": 14.54, "magnetic_order": "ferromagnetic", "kind_of_order_is_decided_in_this_method": false, "net_moment_μB_per_formula_unit": 2.0, "band_gap_with_spin_orbit_eV": 1.11, "dimensions_of_bonding": 3, "is_polar": true, "nearest_neighbours_Å": {"Cr–O": 1.87, "W–O": 1.88, "Ba–O": 2.71}, "neighbours": {"Ba": "6 O (4 at 2.71 and 2 at 2.72 Å) [BaO₆ octahedron, angles 82 to 98°; 6 more O at 3.50 to 3.57 Å]", "Cr": "6 O (2 at 1.87, 2 at 1.89 and 2 at 1.99 Å) [CrO₆ octahedron, angles 77 to 105°]", "W": "6 O (2 at 1.88, 2 at 1.93 and 2 at 1.94 Å) [WO₆ octahedron, angles 78 to 105°]", "O1": "1 Cr at 1.89 Å, 1 W at 1.93 Å (Cr–O–W 101°) and 1 Ba at 2.71 Å", "O2": "1 W at 1.88 Å, 1 Cr at 1.99 Å (W–O–Cr 101°) and 1 Ba at 2.71 Å", "O3": "1 Cr at 1.87 Å, 1 W at 1.94 Å (Cr–O–W 104°) and 1 Ba at 2.72 Å"}, "shortest_distances_of_other_pairs_Å": {"Cr–W": 2.95}, "lowest_mixture_of_other_formulas": [{"formula": "BaWO4", "space_group": "I4_1/a", "share_of_atoms": 0.444, "formation_energy_eV_per_atom": -2.812, "structure_is_from": "the Materials Project"}, {"formula": "Cr2WO6", "space_group": "P4_2/mnm", "share_of_atoms": 0.333, "formation_energy_eV_per_atom": -2.315, "structure_is_from": "the Materials Project"}, {"formula": "BaCrO4", "space_group": "Pnma", "share_of_atoms": 0.222, "formation_energy_eV_per_atom": -2.51, "structure_is_from": "the Materials Project"}], "energy_above_that_mixture_meV_per_atom": 87}, "structure": {"cell": {"a": 5.071, "b": 9.101, "c": 5.675, "beta": 91.91}, "sites": [["Ba", "2a", 0, 0, 0], ["Cr", "2b", 0, 0.3421, 0.5], ["W", "2b", 0, 0.6665, 0.5], ["O", "4c", 0.1067, 0.5013, 0.3127], ["O", "4c", 0.2029, 0.2045, 0.3014], ["O", "4c", 0.2052, 0.7966, 0.3066]], "relaxed_in": "r²SCAN+U (U = 1 eV on Cr and 3 eV on W)", "before_relaxation": {"source": "a calculated one from the Alexandria database", "space_group": "C2", "cell": {"a": 5.177, "b": 9.196, "c": 5.782, "beta": 91.24}, "sites": [["Ba", "2a", 0, 0, 0], ["Cr", "2b", 0, 0.3395, 0.5], ["W", "2b", 0, 0.6661, 0.5], ["O", "4c", 0.1085, 0.5005, 0.3111], ["O", "4c", 0.1977, 0.1981, 0.3056], ["O", "4c", 0.2004, 0.8006, 0.3091]]}}, "notes_on_the_results": {"notes": ["Through its 6 O, Ba shares corners with 6 Cr and 6 W. Through its 6 O, Cr shares edges with 3 W, and corners with 6 Ba. Through its 6 O, W shares edges with 3 Cr, and corners with 6 Ba.", "The magnetic order is undecided, since the lowest states are too close to rank with confidence.", "Occupations of the d shells' natural orbitals, out of 1 for each spin, with U = 1 eV on Cr and 3 eV on W: Cr, majority 0.97 × 2, 0.40, 0.38, 0.36 and minority 0.32, 0.31, 0.21, 0.14, 0.12; W, majority 0.40 × 2, 0.37, 0.35, 0.31 and minority 0.40, 0.39, 0.34, 0.32, 0.29.", "The electrons with a U may settle in several states, and this is the lowest that a search found in this cell.", "The band gap is direct, at a point near k = (0.34, 0.02, −0.19). Both edges of the gap belong to the majority spin. The conduction bands are as low at the zone-boundary point k = (0.5, 0.5, −0.5), to within 0.01 eV. Here k is in the reciprocal axes of the conventional cell."]}, "run_times": {"relaxation_and_ground_state": ["The learned potential PET-OMat, first guess at the structure, which DFT may not use (9 atoms): 12 s on 4 vCPUs (Intel Xeon).", "r²SCAN+U single point, 13 runs: from 11 s (9 atoms, 72 k-points, light settings) to 31 s (18 atoms, 40 k-points, spin-polarised, light settings) on 4 vCPUs, summing to 3.7 min.", "r²SCAN+U single point, 4 runs (spin-polarised): from 14 s (18 atoms, 48 k-points, light settings) to 32 s (18 atoms, 160 k-points) on 16 vCPUs (AMD EPYC), summing to 88 s.", "r²SCAN+U search for the lowest filling of the orbitals, 2 runs (9 atoms, 3×3×3 k-mesh, spin-polarised, light settings): 13 to 36 s each on 4 vCPUs (AMD EPYC).", "r²SCAN+U relaxation, 3 runs (9 atoms, spin-polarised): from 16 s (300 k-points, 2 steps) to 31 s (144 k-points, 11 steps) on 16 vCPUs (AMD EPYC), summing to 67 s.", "r²SCAN+U single point with band energies, 3 runs (9 atoms, 320 k-points, spin-polarised): from 15 s (bands at 17 k-points) to 29 s (bands at 153 k-points) on 16 vCPUs (AMD EPYC), summing to 63 s.", "r²SCAN+U single point with band energies (9 atoms, 48 k-points, bands at 19 k-points, spin-polarised): 19 s on 4 vCPUs (AMD EPYC).", "r²SCAN+U+SOC single point with band energies (9 atoms, 48 k-points, bands at 19 k-points): 35 s on 16 vCPUs (AMD EPYC).", "Together these used 88 vCPU-minutes."]}}